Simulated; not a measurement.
{"formula": "Rb2CuHCl6", "space_group": "I4/mmm", "property": "band gap", "method": {"name": "HSE06, without phonons or spin–orbit coupling, but for the values that name the coupling", "program": "dft", "known_error": "In our one test on a compound with trivalent Cu, Ag or Au, the mixed-valent AgO, HSE06's gap was a few tenths of an eV narrower than the measured one, though it often overstates other metals' gaps between d levels."}, "notes": ["If this gap lies between the filled and the empty d levels of Cu, HSE06 may overstate it, since in pyrite it sets such levels over 1 eV farther apart than GW does (Zhang and Jiang, 2021, Front. Chem. 9, 747972).", "Coordinates of k are in the reciprocal axes of the conventional cell."], "structure": {"cell": {"a": 7.263, "c": 9.14}, "sites": [["Rb", "4d", 0, 0.5, 0.25], ["Cu", "2a", 0, 0, 0], ["H", "2b", 0, 0, 0.5], ["Cl", "4e", 0, 0, 0.3291], ["Cl", "8h", 0.2113, 0.2113, 0]], "relaxed_in": "r²SCAN+rVV10", "starting_structure": "a calculated one from the Alexandria database"}, "values": {"band_gap_eV": 1.81, "gap_type": "direct", "valence_top_at": "zone-boundary point k = (0.5, 0.5, 0)", "conduction_bottom_at": "zone-boundary point k = (0.5, 0.5, 0)", "least_direct_gap_eV": 1.81, "band_gap_with_spin_orbit_eV": 1.78}, "ground_state": {"method": "r²SCAN+rVV10", "program": "dft", "energy_above_hull_meV_per_atom": 3, "band_gap_eV": 0.93, "magnetic_order": "none"}, "notes_on_the_results": {"notes": ["The valence bands are as high at Γ, to within 0.01 eV.", "The conduction bands are as low at the zone-boundary point k = (0.5, 0.5, 0.5), to within 0.01 eV.", "The gap with spin–orbit coupling is HSE06's, less the 0.03 eV that the coupling takes from the gap in r²SCAN on this structure.", "In r²SCAN the coupling makes the gap indirect.", "In hindsight, the test on AgO probably shows no error of HSE06's."]}, "run_times": {"this_property": ["HSE06 single point with band energies (10 atoms, 75 k-points, bands at 4 k-points): 21 s on 16 vCPUs (Intel Xeon).", "r²SCAN single point, 2 runs (10 atoms): 11 s (75 k-points) and 14 s (192 k-points) on 4 vCPUs (Intel Xeon).", "r²SCAN single point with band energies, 2 runs (10 atoms, 5×5×5 k-mesh): 14 s (bands at 10 k-points) and 21 s (bands at 60 k-points) on 4 vCPUs (Intel Xeon).", "r²SCAN+SOC single point with band energies (10 atoms, 75 k-points, with a search for the band edges over many further k-points): 15 s on 16 vCPUs (Intel Xeon).", "Together these used 14 vCPU-minutes.", "Of these, the runs added for a study of the band edges with spin–orbit coupling (methods run: r²SCAN, r²SCAN+SOC) used 8.0 vCPU-minutes.", "A calculation may also rest on runs that weren't added for it."]}}